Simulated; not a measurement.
{"formula": "Rb3Np2PuS6", "space_group": "C2/m", "property": "effective masses", "method": {"name": "r²SCAN+rVV10 without spin–orbit coupling or phonons, as the bare bands' conductivity masses, averaged over each edge's carriers at 300 K", "program": "The DFT code and BoltzTraP2 26.3.1", "known_error": "We have no test on magnets or on bands as narrow as its electrons', whose masses depend strongly on the functional, and whose real carriers often hop as small polarons."}, "notes": ["A carrier's mass is the harmonic mean over directions.", "The distance to the next band is the least at one k-point, among the states within 0.1 eV of the edge.", "A density-of-states mass is that of one band with both spins which would hold as many carriers.", "The moments are held in their order, which a real crystal may have lost at 300 K. Another order, even of nearly the same energy, can halve or double a heavy mass.", "In reality an actinide's 5f bands are much changed by spin–orbit coupling and by correlation, which are left out, so the figures for any edge that is made of them are only a rough guide.", "Coordinates of k are in the reciprocal axes of the conventional cell.", "The remaining notes are on the crystal's structure and ground state.", "A partly filled 5f shell has several states in r²SCAN, and a calculation can end in one that is up to 0.1 eV per atom above the lowest, with another gap and another ranking of the magnetic orders.", "The ground state's moments on neptunium and plutonium are the spins alone, without the orbital moments that spin–orbit coupling brings. The real moments on neptunium and plutonium, and their order, may be quite different, or they may vanish.", "r²SCAN puts the filled 5f levels of neptunium and plutonium too high and the empty ones too low, so the real gap may be much wider than r²SCAN's.", "The ground state's two gaps alone don't show whether spin–orbit coupling has inverted the bands.", "With spin–orbit coupling a gap in r²SCAN+rVV10 is usually too narrow, unless the bands are inverted, so it needn't be nearer the real one than the gap without.", "r²SCAN+rVV10 can choose the wrong magnetic order, or give one to a crystal that really has none."], "caution": "Some of these results are doubtful; see the notes after them.", "values": {"electron_mass_mₑ": 4.2, "electron_masses_by_direction_mₑ": {"along b": 2.1, "along a": 4.3, "normal to the ab plane": 46}, "electron_density_of_states_mass_mₑ": 6.6, "effective_density_of_conduction_states_at_300_K_per_cm3": 4.2e+20, "conduction_bottom_at": "near k = (0.39, 0.44, −0.41)", "distance_to_the_next_conduction_band_of_its_spin_eV": 0.0, "distance_to_the_conduction_bottom_of_the_other_spin_eV": 0.59, "hole_mass_mₑ": 2.3, "hole_masses_by_direction_mₑ": {"along b": 1.3, "along a": 2.0, "normal to the ab plane": 40}, "hole_density_of_states_mass_mₑ": 3.1, "effective_density_of_valence_states_at_300_K_per_cm3": 1.4e+20, "valence_top_at": "Γ", "distance_to_the_next_valence_band_of_its_spin_eV": 0.01, "distance_to_the_valence_top_of_the_other_spin_eV": 2.11}, "structure": {"cell": {"a": 7.216, "b": 12.477, "c": 7.964, "beta": 107.62}, "sites": [["Rb", "2a", 0, 0, 0], ["Rb", "4g", 0, 0.3334, 0], ["Np", "4h", 0, 0.1664, 0.5], ["Pu", "2d", 0, 0.5, 0.5], ["S", "4i", 0.2323, 0, 0.6967], ["S", "8j", 0.2316, 0.3335, 0.6962]], "relaxed_in": "r²SCAN+rVV10", "starting_structure": "a calculated one from the Alexandria database"}, "ground_state": {"method": "r²SCAN+rVV10", "program": "dft", "energy_above_hull_meV_per_atom": 0, "magnetic_order": "ferromagnetic"}, "notes_on_the_results": {"notes": ["HSE06 puts the conduction bottom at zone-boundary point k = (0.5, 0.5, −0.5), so the electrons' masses may differ from these.", "The gap of these bands, 0.65 eV, is well under HSE06's, 1.43, so their edges may be other states than the real ones, or have other shapes."]}, "run_times": {"this_property": ["r²SCAN+rVV10 single point with band energies, 7 runs (12 atoms, 120 k-points, spin-polarised): from 2.3 min (bands at 1 k-point) to 5.6 min (bands at 192 k-points) on 16 vCPUs, summing to 29 min.", "BoltzTraP2, band interpolation and Boltzmann transport (12 atoms, 11 bands, 746 irreducible k-points): 35 s on 4 vCPUs (AMD EPYC).", "Together these used 7.7 vCPU-hours."]}}